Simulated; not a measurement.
{"material": "amorphous SiO₂/largely crystalline HfO₂ with an oxide layer of 75% Zr and 25% Ca", "family": "dipole layers between amorphous silica and largely crystalline hafnia", "design": {"dopant": "Zr", "codopant": "Ca", "share": 25}, "added_cations_1e14_per_cm2": {"Ca": 1.81, "Zr": 5.44}, "method": "Learned potentials made this structure. NEP89 quenched the two films, and PET-MAD relaxed them, and then, with every mass set to 25 u, melted the middle of the stack at 5000 K, held it at 3200 K for 4.5 ps, cooled it to 1400 K in 9 ps and then to 100 K, and relaxed it. r²SCAN at 500 eV (PAW, Γ point, dipole correction) then relaxed it for up to 12 steps, towards 0.12 eV/Å. Atoms tagged 0 stayed where the potentials put them, and those tagged 2 moved as one body. The undoped stacks' and crystalline oxides' values were calculated beforehand in the DFT code, with the same PAW files. A threshold shift is the vacuum step of a blank, which is the same stack with a layer of HfO₂, less this stack's.", "check_against_measurements": "This method missed its check: for six elements, differences between mean shifts were 0.32 V off, where 0.25 was allowed and predicting no change gives 0.44. That supports a large change's direction, and not its size. The other quantities are unchecked. No measured shift was compared for Ca. No measured shift was compared for Zr.", "limits": "There is no silicon channel, gate metal or fixed charge, and the layer was put at the interface by hand. The potentials have no explicit long-range electrostatics. PET-MAD's energies favour large dipoles more than r²SCAN's do, so it probably exaggerates differences between layers. The slab's free faces can set its gap. The melt's height is fixed by an assumed volume for each oxide, which the added thickness mostly repeats.", "note": "This is one small glass. Its step scatters from glass to glass by 0.6 to 1.2 V, depending on the layer, so only the mean of many is a prediction. A state's shares are as the DFT code divides it among the atoms, and another division would give other shares.", "zero_of_the_shifts": "The blank only adds HfO₂ to HfO₂, which should shift nothing, yet its vacuum step lies 0.26 ± 0.05 V from that of the stack with no layer, for an unknown cause. So the zero of these shifts is unsure by about that much, and those from the blank were mostly more negative than the measured ones.", "threshold_shift_of_all_cells_V": {"mean": -0.308, "standard_error": 0.065, "cells": 126, "mean_from_the_stack_with_no_layer": -0.053}, "r2SCAN": {"vacuum_step_hafnia_less_silica_eV": -2.549, "slab_gap_eV": 2.694, "highest_filled_state_shares": {"O": 0.93, "Si": 0.05, "Hf": 0.0, "Zr": 0.01, "Ca": 0.02}, "lowest_empty_state_shares": {"O": 0.38, "Si": 0.0, "Hf": 0.39, "Zr": 0.22, "Ca": 0.0}, "threshold_shift_V": 1.533, "largest_force_left_eV_per_angstrom": 0.103, "dopants": {"Ca": {"effective_coordination_number": 4.89, "oxygen_bond_angstrom": 2.3, "share_of_its_oxygens_on_Si": 0.82, "share_of_its_oxygens_on_Hf": 0.18}, "Zr": {"effective_coordination_number": 5.48, "oxygen_bond_angstrom": 2.087, "share_of_its_oxygens_on_Si": 0.47, "share_of_its_oxygens_on_Hf": 0.53}}, "Si_O_Si_bridges": 40, "oxygens_on_one_Si": 16, "O_O_bonds": 0}, "structure_from_the_learned_potentials": {"cell_angstrom": [10.5, 10.5, 29.0], "elements": "O Si O O O Si Si Si Si O O Si O O O O Si O O O O O O Si O Si O O O O O Si O O O O Si O O Si O O Si O Si Si O O O Si Si Si Si O Si Si O Si O O O Si Si O O O O O O O O O O Hf O O O Hf Hf Hf O O O Hf O O O O Hf Hf Hf Hf O Hf Hf O O O O O Hf Hf O O O Hf Hf Hf O O O O O O O Hf O O O O O O O Hf O O Hf Hf Hf O O Hf O O O O Hf O O O O O O Hf O O O Zr O O O O Zr O O Zr Zr O Zr Ca O O Zr Ca O O", "tags": "1001110111111100000110001101011101111010101110000101000111010000011100012222111221212111111121221122212122212222111211122112121221112211221122121111111111111111111111", "positions_angstrom": [[6.401, 9.66, 13.589], [4.524, 10.298, 5.821], [1.972, 4.996, 6.367], [3.478, 0.162, 9.75], [3.529, 6.397, 10.2], [3.294, 0.469, 11.314], [3.104, 3.962, 6.937], [10.471, 5.416, 11.325], [6.376, 7.888, 10.267], [0.919, 8.364, 10.471], [9.335, 4.308, 11.688], [9.644, 9.289, 13.574], [2.584, 9.721, 11.986], [6.966, 4.273, 10.803], [4.598, 0.019, 7.459], [3.506, 0.895, 5.158], [0.924, 6.164, 6.832], [7.426, 4.479, 6.214], [9.435, 8.549, 8.531], [2.472, 1.555, 16.71], [7.648, 8.818, 10.719], [1.912, 10.171, 6.762], [0.801, 6.593, 8.401], [9.848, 1.529, 6.165], [2.496, 7.245, 12.556], [7.785, 4.457, 12.193], [3.828, 8.836, 5.597], [7.17, 0.849, 11.747], [4.62, 3.964, 6.27], [4.669, 0.685, 12.102], [3.329, 4.04, 11.189], [10.44, 7.552, 9.415], [3.237, 8.404, 8.115], [2.306, 1.709, 11.452], [3.519, 2.931, 13.516], [6.882, 7.599, 15.935], [1.647, 8.46, 11.922], [7.57, 10.186, 7.414], [7.787, 3.37, 13.421], [2.565, 8.672, 6.641], [9.369, 10.064, 12.189], [9.697, 3.078, 6.572], [6.06, 0.574, 12.907], [5.746, 7.571, 11.714], [2.48, 3.097, 12.265], [2.15, 1.126, 6.041], [9.974, 0.565, 7.478], [9.91, 5.659, 6.448], [6.497, 2.114, 6.801], [2.808, 5.038, 9.919], [7.138, 0.727, 6.231], [8.203, 10.289, 11.102], [8.919, 4.444, 6.92], [8.658, 4.427, 8.538], [4.135, 9.626, 8.744], [7.228, 4.93, 9.322], [5.419, 8.861, 9.394], [4.43, 5.854, 15.379], [6.092, 4.233, 8.416], [2.883, 5.53, 14.954], [2.488, 2.455, 6.936], [8.942, 10.105, 8.296], [6.124, 3.7, 6.873], [1.508, 7.546, 6.158], [8.492, 1.073, 5.386], [6.931, 6.547, 9.475], [8.785, 0.366, 9.717], [9.664, 6.548, 10.428], [3.309, 4.565, 8.402], [6.03, 0.002, 5.285], [0.724, 1.404, 5.308], [1.188, 4.936, 10.364], [3.642, 2.686, 22.024], [5.392, 3.803, 22.306], [0.145, 5.213, 21.824], [5.385, 5.174, 23.774], [1.984, 8.148, 15.834], [7.316, 10.343, 19.742], [6.972, 5.358, 19.661], [7.144, 1.22, 23.415], [7.142, 10.463, 21.833], [8.114, 1.927, 16.498], [1.891, 10.424, 23.787], [5.376, 2.848, 18.406], [7.139, 7.937, 22.016], [5.432, 9.485, 20.147], [1.889, 9.168, 20.278], [0.65, 8.667, 13.277], [2.14, 2.576, 18.446], [3.521, 10.232, 19.732], [0.209, 5.01, 19.608], [2.655, 9.922, 16.518], [3.63, 5.214, 21.824], [8.727, 2.488, 18.486], [8.895, 3.802, 22.308], [8.888, 5.176, 23.776], [9.747, 0.635, 17.866], [5.356, 4.113, 20.159], [8.897, 10.424, 23.785], [5.392, 10.424, 23.788], [5.389, 9.054, 22.316], [3.559, 5.441, 19.635], [3.639, 10.462, 21.832], [7.059, 9.651, 17.797], [0.144, 2.687, 22.026], [3.635, 6.465, 23.409], [1.892, 3.804, 22.312], [0.115, 10.341, 19.652], [0.144, 10.464, 21.828], [0.138, 7.938, 22.019], [5.396, 2.367, 23.835], [1.884, 7.617, 23.839], [8.824, 4.229, 20.092], [1.854, 6.363, 18.982], [6.831, 1.638, 19.061], [3.643, 1.217, 23.415], [8.303, 4.757, 15.736], [5.189, 6.612, 19.448], [8.699, 8.049, 13.964], [1.895, 2.366, 23.842], [5.39, 7.614, 23.837], [9.866, 6.18, 18.262], [9.627, 10.348, 14.802], [7.137, 6.467, 23.404], [3.61, 4.046, 18.163], [7.135, 5.213, 21.82], [8.625, 10.298, 16.516], [8.89, 9.055, 22.312], [0.144, 1.215, 23.416], [9.06, 1.275, 20.059], [4.015, 9.357, 17.863], [8.546, 6.579, 16.535], [7.146, 2.688, 22.021], [8.885, 7.616, 23.836], [8.937, 9.166, 20.155], [1.967, 4.006, 20.171], [1.888, 9.055, 22.312], [3.637, 7.937, 22.025], [7.109, 4.012, 18.163], [1.182, 9.464, 17.937], [1.889, 5.175, 23.786], [8.893, 2.367, 23.842], [9.474, 8.446, 16.929], [0.138, 6.468, 23.409], [0.066, 6.342, 15.747], [3.995, 1.574, 19.103], [5.955, 1.657, 14.141], [5.759, 7.895, 17.689], [7.362, 5.826, 12.911], [0.191, 3.379, 18.333], [5.347, 4.512, 15.304], [7.4, 6.777, 18.307], [4.03, 1.888, 15.05], [1.129, 3.545, 12.926], [0.234, 5.993, 12.84], [0.78, 7.528, 17.422], [6.697, 7.662, 13.592], [4.479, 6.609, 16.825], [6.966, 3.271, 15.311], [9.965, 4.154, 14.086], [5.371, 2.284, 16.539], [1.663, 1.136, 19.676], [1.476, 6.77, 14.272], [4.327, 5.93, 12.154], [4.94, 6.868, 14.224], [3.657, 10.489, 14.932]]}, "structure_after_r2SCAN": {"cell_angstrom": [10.5, 10.5, 29.0], "elements": "O Si O O O Si Si Si Si O O Si O O O O Si O O O O O O Si O Si O O O O O Si O O O O Si O O Si O O Si O Si Si O O O Si Si Si Si O Si Si O Si O O O Si Si O O O O O O O O O O Hf O O O Hf Hf Hf O O O Hf O O O O Hf Hf Hf Hf O Hf Hf O O O O O Hf Hf O O O Hf Hf Hf O O O O O O O Hf O O O O O O O Hf O O Hf Hf Hf O O Hf O O O O Hf O O O O O O Hf O O O Zr O O O O Zr O O Zr Zr O Zr Ca O O Zr Ca O O", "tags": "1001110111111100000110001101011101111010101110000101000111010000011100012222111221212111111121221122212122212222111211122112121221112211221122121111111111111111111111", "positions_angstrom": [[6.458, 9.491, 13.521], [4.524, 10.298, 5.821], [1.972, 4.996, 6.367], [3.452, 0.185, 9.733], [3.628, 6.299, 10.215], [3.364, 0.341, 11.332], [3.104, 3.962, 6.937], [10.476, 5.365, 11.22], [6.395, 7.86, 10.243], [0.979, 8.221, 10.471], [9.431, 4.149, 11.558], [9.889, 9.147, 13.504], [2.798, 9.47, 11.901], [6.979, 4.354, 10.801], [4.598, 0.019, 7.459], [3.506, 0.895, 5.158], [0.924, 6.164, 6.832], [7.426, 4.479, 6.214], [9.435, 8.549, 8.531], [2.659, 1.284, 16.543], [7.676, 8.779, 10.68], [1.912, 10.171, 6.762], [0.801, 6.593, 8.401], [9.848, 1.529, 6.165], [2.657, 6.986, 12.473], [7.907, 4.378, 12.133], [3.828, 8.836, 5.597], [7.341, 0.753, 11.792], [4.62, 3.964, 6.27], [4.809, 0.56, 11.99], [3.374, 3.869, 11.064], [10.43, 7.532, 9.398], [3.237, 8.404, 8.115], [2.357, 1.535, 11.715], [3.863, 2.909, 13.406], [7.032, 7.317, 15.834], [1.817, 8.236, 11.863], [7.57, 10.186, 7.414], [7.855, 3.257, 13.314], [2.565, 8.672, 6.641], [9.533, 9.878, 12.114], [9.697, 3.078, 6.572], [6.162, 0.421, 12.848], [5.88, 7.4, 11.698], [2.677, 3.022, 12.298], [2.15, 1.126, 6.041], [9.974, 0.565, 7.478], [9.91, 5.659, 6.448], [6.497, 2.114, 6.801], [2.843, 4.982, 9.905], [7.138, 0.727, 6.231], [8.327, 10.195, 11.093], [8.919, 4.444, 6.92], [8.658, 4.427, 8.538], [4.135, 9.626, 8.744], [7.236, 4.956, 9.282], [5.389, 8.864, 9.462], [4.612, 5.586, 15.35], [6.092, 4.233, 8.416], [3.072, 5.21, 14.994], [2.488, 2.455, 6.936], [8.942, 10.105, 8.296], [6.124, 3.7, 6.873], [1.508, 7.546, 6.158], [8.492, 1.073, 5.386], [6.935, 6.569, 9.368], [8.855, 0.348, 9.727], [9.628, 6.486, 10.359], [3.309, 4.565, 8.402], [6.03, 0.002, 5.285], [0.724, 1.404, 5.308], [1.231, 4.9, 10.321], [3.888, 2.347, 21.8], [5.638, 3.464, 22.081], [0.392, 4.874, 21.599], [5.632, 4.834, 23.55], [2.226, 7.827, 15.62], [7.583, 10.028, 19.524], [7.21, 5.03, 19.45], [7.391, 0.881, 23.191], [7.389, 10.124, 21.609], [8.33, 1.626, 16.335], [2.137, 10.084, 23.563], [5.606, 2.509, 18.268], [7.386, 7.598, 21.792], [5.676, 9.126, 19.894], [2.132, 8.818, 20.051], [0.833, 8.433, 13.212], [2.367, 2.266, 18.276], [3.745, 9.9, 19.488], [0.446, 4.705, 19.381], [2.861, 9.635, 16.234], [3.877, 4.874, 21.6], [8.967, 2.168, 18.29], [9.142, 3.462, 22.084], [9.135, 4.837, 23.551], [9.966, 0.323, 17.673], [5.589, 3.795, 19.96], [9.144, 10.085, 23.561], [5.639, 10.085, 23.564], [5.636, 8.715, 22.091], [3.796, 5.132, 19.392], [3.885, 10.123, 21.607], [7.307, 9.37, 17.611], [0.391, 2.347, 21.802], [3.882, 6.126, 23.185], [2.139, 3.465, 22.088], [0.358, 10.011, 19.422], [0.39, 10.125, 21.603], [0.385, 7.599, 21.795], [5.642, 2.027, 23.61], [2.131, 7.278, 23.614], [9.064, 3.902, 19.872], [2.08, 6.042, 18.77], [7.085, 1.34, 18.918], [3.89, 0.878, 23.191], [8.516, 4.496, 15.648], [5.447, 6.29, 19.323], [8.815, 8.07, 14.052], [2.141, 2.027, 23.618], [5.636, 7.275, 23.613], [10.098, 5.895, 18.072], [10.033, 10.244, 14.693], [7.384, 6.128, 23.18], [3.847, 3.72, 17.959], [7.381, 4.873, 21.595], [8.876, 10.002, 16.296], [9.137, 8.715, 22.087], [0.391, 0.876, 23.191], [9.313, 0.946, 19.861], [4.247, 9.126, 17.595], [8.747, 6.341, 16.384], [7.393, 2.348, 21.797], [9.132, 7.277, 23.612], [9.196, 8.831, 19.945], [2.213, 3.698, 19.962], [2.134, 8.715, 22.088], [3.884, 7.598, 21.801], [7.318, 3.695, 17.946], [1.45, 9.186, 17.707], [2.135, 4.835, 23.561], [9.14, 2.028, 23.618], [9.721, 8.179, 16.792], [0.385, 6.129, 23.184], [0.238, 6.076, 15.574], [4.215, 1.264, 18.961], [6.099, 1.496, 14.07], [5.969, 7.638, 17.614], [7.683, 5.761, 12.916], [0.43, 3.076, 18.13], [5.545, 4.254, 15.343], [7.638, 6.493, 18.162], [4.18, 1.756, 14.953], [1.464, 3.681, 13.076], [0.222, 5.916, 12.726], [1.023, 7.231, 17.219], [6.836, 7.515, 13.576], [4.658, 6.354, 16.791], [7.148, 3.024, 15.249], [10.047, 3.994, 13.964], [5.573, 1.94, 16.419], [1.899, 0.803, 19.488], [1.689, 6.366, 14.115], [4.581, 5.656, 12.037], [5.113, 6.562, 14.15], [3.804, 10.365, 14.686]]}, "run_times": ["melt and quench of 2 cells with the learned potential PET-MAD, 64 runs (166 atoms): 1,982 to 6,646 s each on 4 vCPUs (AMD EPYC, Intel Xeon).", "r²SCAN relaxation, 126 runs (166 atoms): 110 to 870 s each on 16 vCPUs (AMD EPYC, Intel Xeon).", "HSE06 single point, 4 runs (166 atoms): 451 to 991 s each on 16 vCPUs (AMD EPYC, Intel Xeon)."]}